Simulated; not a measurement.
{"formula": "Dy", "space_group": "P6_3/mmc", "property": "sound speeds, the Debye temperature, and rough estimates of the thermal conductivity", "method": {"name": "Christoffel's equation for sound, starting from the crystal as relaxed in vdW-DF2", "program": "VASP 6.6.1", "run_in": "vdW-DF2", "by_quantity": ["Debye temperature, longitudinal speed of sound, transverse speed of sound: vdW-DF2, from the elastic constants"], "in_general": "The elastic constants, from strained cells in the ground state's own method, give the speeds and the Debye temperature. Cahill's model gives the conductivity of a glass, and Slack's formula a rough one for the crystal, with no scattering calculated and the anharmonicity guessed from Poisson's ratio. In our test on 51 measured crystals, with r²SCAN's elastic constants, Slack's was typically off by a factor of 2.6, either way. The ground state's own program gives the stresses. Our own scripts fit the elastic constants to them, and apply the published formulas.", "caveats": ["Our PAW files hold the 4f electrons of Dy in the core, as those of a trivalent ion, so its 4f moments and levels are left out unless a method treats that shell by name."]}, "structure": {"cell": {"a": 3.661, "c": 5.714}, "sites": [["Dy", "2c", "1/3", "2/3", 0.25]], "relaxed_in": "vdW-DF2", "starting_structure": "a measured one from the Crystallography Open Database"}, "values": {"longitudinal_sound_speed_of_a_polycrystal_in_km/s": 2.97, "shear_sound_speed_of_a_polycrystal_in_km/s": 1.69, "Debye_mean_of_the_sound_speeds_in_km/s": 1.88, "highest_sound_speed_in_any_direction_in_km/s": 3.15, "lowest_sound_speed_in_any_direction_in_km/s": 1.68, "acoustic_impedance_of_a_polycrystal_in_MRayl": 24.2, "Debye_temperature_from_the_elastic_constants_in_K": 174, "least_lattice_thermal_conductivity_at_300_K_by_Cahill's_model_in_W/(m_K)": 0.33, "lattice_thermal_conductivity_at_300_K_by_Slack's_formula_in_W/(m_K)": null}, "notes_on_the_results": {"notes": ["Sound, from the elastic constants by VASP's vdW-DF2: in a polycrystal 2.97 km/s lengthwise and 1.69 in shear, from a bulk modulus of 40.9 GPa, a shear modulus of 23.2 GPa and a density of 8.14 g/cm³. Its acoustic impedance is 24.2 MRayl.", "The three waves' speeds in km/s are 2.90, 1.68 and 1.68 along a; 3.15, 1.68 and 1.68 along c. Over all directions they range from 1.68 to 3.15.", "Debye temperature: 174 K, from a mean speed of 1.88 km/s, which is over the single crystal's directions and weights the slowest waves most.", "Cahill's model gives 0.33 W/(m K) at 300 K for the conductivity that its lattice would have as a glass, which is roughly the least that it could have.", "In vdW-DF2 it is a metal, whose electrons carry and scatter heat, so Slack's estimate is left out."]}, "run_times": {"this_calculation": ["The learned potential PET-OMat, finite-difference Hessian to precondition DFT's relaxation, 4 runs (2 atoms): 1 to 10 s each on 4 vCPUs (AMD EPYC), summing to 22 s.", "VASP, vdW-DF2 relaxation in a fixed cell for the elastic constants, 4 runs (2 atoms, 7,260 k-points): from 66 s (1 step) to 4.4 min (2 steps) on 16 vCPUs (AMD EPYC), summing to 9.8 min.", "Together these used 2.6 vCPU-hours."]}}